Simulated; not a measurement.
{"formula": "KAgS2", "space_group": "C2/c", "property": "effective masses", "method": {"name": "r²SCAN+rVV10 without spin–orbit coupling or phonons, as the bare bands' conductivity masses, averaged over each edge's carriers at 300 K", "program": "The DFT code and BoltzTraP2 26.3.1", "known_error": "In our tests against HSE06 with spin–orbit coupling, r²SCAN's mean masses were 8% off for the electrons of 12 semiconductors and 13% off for the holes of nine, which were mostly too light."}, "notes": ["A carrier's mass is the harmonic mean over directions.", "The distance to the next band is the least at one k-point, among the states within 0.1 eV of the edge.", "Coordinates of k are in the reciprocal axes of the conventional cell.", "The remaining notes are on the crystal's structure and ground state.", "r²SCAN+rVV10 puts Cu's and Ag's filled d levels too high, so such a compound's gap is typically 0.6 to 1.1 eV too narrow, and can close."], "values": {"electron_mass_mₑ": 0.64, "electron_masses_by_direction_mₑ": {"at 2° from the normal to the ab plane": 0.35, "at 2° from a": 0.82, "along b": 1.6}, "electron_density_of_states_mass_mₑ": 1.1, "effective_density_of_conduction_states_at_300_K_per_cm3": 3e+19, "conduction_bottom_at": "near k = (0.26, 0, 0.18)", "distance_to_the_next_conduction_band_eV": 0.74, "hole_mass_mₑ": 0.85, "hole_masses_by_direction_mₑ": {"at 7° from c": 0.61, "along b": 0.83, "at 7° from the normal to the bc plane": 1.4}, "hole_density_of_states_mass_mₑ": 1.4, "effective_density_of_valence_states_at_300_K_per_cm3": 4.1e+19, "valence_top_at": "zone-boundary point k = (0.5, 0.5, −0.5)", "distance_to_the_next_valence_band_eV": 0.86}, "structure": {"cell": {"a": 6.951, "b": 5.938, "c": 10.259, "beta": 101.94}, "sites": [["K", "4e", 0, 0.1488, 0.25], ["Ag", "4c", 0.25, 0.25, 0], ["S", "8f", 0.038, 0.355, 0.6546]], "relaxed_in": "r²SCAN+rVV10", "starting_structure": "a calculated one from the Alexandria database"}, "ground_state": {"method": "r²SCAN+rVV10", "program": "dft", "energy_above_hull_meV_per_atom": 101, "magnetic_order": "none"}, "run_times": {"this_property": ["r²SCAN+rVV10 single point with band energies, 2 runs (8 atoms, 48 k-points): 5 s (bands at 1 k-point) and 12 s (bands at 70 k-points) on 4 vCPUs (Intel Xeon).", "r²SCAN+rVV10 single point with band energies, 4 runs (8 atoms, 48 k-points): from 9 s to 12 s (both of those: bands at 320 k-points) on 16 vCPUs (Intel Xeon), summing to 42 s.", "BoltzTraP2, band interpolation and Boltzmann transport (8 atoms, 3 bands, 573 irreducible k-points): 5 s on 4 vCPUs (AMD EPYC).", "Together these used 13 vCPU-minutes."]}}